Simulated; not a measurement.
{"what": "The passage of one Pb atom through monolayer 1H-MoTe₂ with one Te vacancy in the upper face.", "series": ["Metals through monolayer 1H-MoTe₂ with one Te vacancy in the upper face (the metal changes)", "Pb through openings in monolayer 1H-MoTe₂ (the opening changes)", "Pb through sheets with one chalcogen vacancy in the upper face (the sheet changes)"], "method": "Plane-wave PAW DFT in our DFT code, with a smooth cutoff about 450 eV, Gaussian smearing of 0.01 eV, a dipole correction and a search for lower electronic states at each minimum and top. Structures, and every value that names no other method, are from r²SCAN+rVV10 on Γ alone, at its own lattice constant. The values of HSE06+rVV10, rev-vdW-DF2, RPBE are single points at those structures, and not their own minima or saddles. HSE06's rVV10 has our DFT code's own fitted damping. RPBE has no dispersion. Each value under energies includes the change that r²SCAN+rVV10 gave on a Γ-centred 3×3 k-mesh. The periodic cell is neutral, with one guest, and the sheet free-standing, with no substrate, metal film or field. Energies are static, with no zero-point or thermal terms, and with collinear spin and no spin–orbit coupling.", "search": "The learned potential PET-MAD-S 1.6 proposed the structures: it dropped the atom on up to ten spots of each face (or of one, where they're alike) and put it at 16 random places in the sheet, all within 2.6 Å of the defect's middle, and relaxed 14 ways through, of which 3 had their minima relaxed in DFT. The minima and tops given here were then relaxed in r²SCAN+rVV10, with every atom free and the cell fixed, the tops by a climbing elastic band. The atom was also dropped into the widest channel in r²SCAN+rVV10 itself. The path is the lowest over all those hops, which may be joined through copies by symmetry. Hops that looked far lower than the highest weren't climbed. No path was tried on which the atom stays behind in place of one of the sheet's, so a lower route may exist.", "lab_check": "The barriers are unchecked, as we found no measured one for a metal's passage through a known opening. Against related measurements, mostly on supported sheets or bulk crystals, r²SCAN+rVV10 missed two of our marks. Taking a top under the free atom's energy plus 0.3 eV as passable, it gave 4 of 5 reported outcomes (3 of them inferred with DFT's help), but not the only one that was blocked, Au at bilayer silica. For K on graphene it gave a binding 46% (0.46 eV) stronger, and a height just over 7% lower, than those on graphite, against marks of 25% and 7%. It met our marks on 6 bond lengths in graphene's holes (1.2% off on average; 4 are EXAFS fits of N-doped carbon powders) and on adatoms' sites and magnetism (5 of 6 right, but not Co's site).", "known_errors": "The search can miss a lower path or minimum. A second one, with other random starts and twice the effort, moved 5 of 58 random cases' barriers by over 0.1 eV: one down by 0.4 eV (53%), and four up by 8 to 14%. Another learned potential led DFT to a barrier over 0.1 eV lower in 2 of 27 (by 4 to 5%), and to such a deeper minimum in 1 of 28 (by 7% of its binding). Cells about twice as large moved 10 barriers by 0.05 eV on average (1.5% of their mean, but 45% of the smallest), and their binding energies by up to 7%, though the cases that depend most on the k-mesh weren't among them. In 4 cases VASP, on the same structures, differed by up to 0.02 eV in the barrier (at most 8%) and up to 0.13 eV in the binding energy (29% of that one).", "definitions": "A minimum counts if the guest has pulled none of the sheet's atoms from its place and lies within 3.4 Å of the defect's axis, or else only where no other was found. A landing is the lowest such one that an atom dropped from that side relaxed into, which can lie within the sheet, or at which the proposed paths stopped at over 2.3 Å from the middle on that side, if the way from there has the same top. A barrier is the path's top over that landing, so it leaves out the energy to get away again afterwards. The binding energy is the free atom's and the empty sheet's, less that of the deepest minimum that counts, which needn't lie on the path. A height is over the sheet's middle plane, as that lies about the atom. The solid metal is fcc Pb.", "empty_sheet": {"cell": "Mo21Te41", "unstrained_lattice_constant_A": 3.54, "faces_are_alike": false, "widest_straight_channel_radius_to_the_nuclei_A": 1.93, "cell_moment_muB": {"r²SCAN+rVV10": 0.0, "HSE06+rVV10": 0.0, "rev-vdW-DF2": 0.0, "RPBE": 0.0}, "highest_filled_and_lowest_empty_level_from_the_upper_vacuum_eV": {"r²SCAN+rVV10": [-5.1, -4.12], "HSE06+rVV10": [-5.35, -3.97]}, "about": "This is the lowest form that was found from starts near the plain cut. One whose atoms have hopped to other sites could be lower.", "largest_move_as_the_opening_relaxed_A": 0.22}, "free_atom_moment_muB": {"r²SCAN+rVV10": 2.0, "HSE06+rVV10": 2.0, "rev-vdW-DF2": 2.0, "RPBE": 2.0}, "outcome": "In r²SCAN+rVV10 the cell's moment is 2 μB at the upper landing and 0 at the top, so the barrier assumes that the spin changes freely on the way.", "energies": {"barrier_from_above_eV": {"r²SCAN+rVV10": 4.32, "HSE06+rVV10": 4.81, "rev-vdW-DF2": 4.1, "RPBE": 3.74}, "barrier_from_below_eV": {"r²SCAN+rVV10": 1.97, "HSE06+rVV10": 2.3, "rev-vdW-DF2": 1.83, "RPBE": 1.76}, "binding_energy_eV": {"r²SCAN+rVV10": 3.68, "HSE06+rVV10": 4.17, "rev-vdW-DF2": 3.53, "RPBE": 2.67}, "top_over_the_free_atom_eV": {"r²SCAN+rVV10": 0.64, "HSE06+rVV10": 0.65, "rev-vdW-DF2": 0.57, "RPBE": 1.06}, "deepest_minimum_over_the_solid_metal_eV": {"r²SCAN+rVV10": -0.58}, "top_over_the_solid_metal_eV": {"r²SCAN+rVV10": 3.74}, "deepest_minimum_over_an_adatom_on_the_perfect_sheet_eV": {"r²SCAN+rVV10": -2.55, "HSE06+rVV10": -2.97, "rev-vdW-DF2": -2.38, "RPBE": -2.02}, "top_over_an_adatom_on_the_perfect_sheet_eV": {"r²SCAN+rVV10": 1.77, "HSE06+rVV10": 1.84, "rev-vdW-DF2": 1.71, "RPBE": 1.72}}, "agreement": {"barrier_from_above": "The 4 functionals span 1.07 eV (25% of r²SCAN+rVV10's value), and agree on the sign.", "binding_energy": "The 4 functionals span 1.50 eV (41% of r²SCAN+rVV10's value), and agree on the sign.", "top_over_the_free_atom": "The 4 functionals span 0.49 eV (77% of r²SCAN+rVV10's value), and agree on the sign."}, "rates": {"about": "log₁₀ of the passages a second of an atom at the upper landing, by Arrhenius's law with an assumed, and not calculated, attempt frequency of 10¹³ per second. It leaves out getting away on the far side, and the atom's leaving by easier ways.", "at_100_C": {"r²SCAN+rVV10": -45.3, "HSE06+rVV10": -52.0, "rev-vdW-DF2": -42.4, "RPBE": -37.5, "spread_in_decades": 14.5}, "at_400_C": {"r²SCAN+rVV10": -19.3, "HSE06+rVV10": -23.0, "rev-vdW-DF2": -17.7, "RPBE": -15.0, "spread_in_decades": 8.0}}, "landing_from_above": {"height_A": 2.34, "nearest_neighbours_A": {"Mo": [3.05, 3.05, 3.05]}, "guest_hirshfeld_moment_muB": 0.19, "guest_bader_charge_e": 0.29, "largest_move_of_a_sheet_atom_A": 0.13, "cell_moment_muB": {"r²SCAN+rVV10": 2.0, "HSE06+rVV10": 2.0, "rev-vdW-DF2": 2.0, "RPBE": 2.0}, "highest_filled_and_lowest_empty_level_from_the_upper_vacuum_eV": {"r²SCAN+rVV10": [-4.97, -4.36], "HSE06+rVV10": [-5.29, -4.26]}}, "landing_from_below": {"height_A": -4.22, "nearest_neighbours_A": {"Te": [2.99, 3.05]}, "guest_hirshfeld_moment_muB": 0.71, "guest_bader_charge_e": 0.46, "largest_move_of_a_sheet_atom_A": 0.16, "cell_moment_muB": {"r²SCAN+rVV10": 0.0, "HSE06+rVV10": 0.0, "rev-vdW-DF2": 0.0, "RPBE": 0.0}, "highest_filled_and_lowest_empty_level_from_the_upper_vacuum_eV": {"r²SCAN+rVV10": [-4.77, -4.07], "HSE06+rVV10": [-5.08, -3.99]}}, "top_of_the_path": {"height_A": -1.84, "nearest_neighbours_A": {"Te": [2.66], "Mo": [2.91, 2.95, 2.96]}, "guest_hirshfeld_moment_muB": 0.0, "guest_bader_charge_e": 0.23, "sheet_bonds_opened": ["Mo–Te from 2.68 to 4.97 Å", "Mo–Te from 2.68 to 5.04 Å", "Mo–Te from 2.68 to 4.97 Å"], "largest_move_of_a_sheet_atom_A": 2.51, "cell_moment_muB": {"r²SCAN+rVV10": 0.0, "HSE06+rVV10": 0.0, "rev-vdW-DF2": 0.0, "RPBE": 0.0}, "highest_filled_and_lowest_empty_level_from_the_upper_vacuum_eV": {"r²SCAN+rVV10": [-4.96, -4.7], "HSE06+rVV10": [-5.19, -4.65]}, "energy_of_bending_the_sheet_alone_eV": 6.26}, "path": {"about": "From above to below, in r²SCAN+rVV10, without the finer mesh. Energies count from the landing from above, and the images' include the smearing's entropy.", "steps": [{"minimum_eV": 0.0, "height_A": 2.34, "nearest_neighbours_A": {"Mo": [3.05, 3.05, 3.05]}}, {"hop": "climbed", "top_eV": 4.22, "images_height_A": [2.34, 1.55, 1.3, 0.66, 0.39, 0.08, -1.38, -1.84, -2.3], "images_eV": [0.0, 0.8, 1.19, 1.38, 1.57, 3.13, 3.74, 4.22, 3.18], "images_cell_moment_muB": [2.0, 2.0, 2.0, 2.0, 2.0, 2.0, 0.0, 0.0, 0.0]}, {"minimum_eV": 3.18, "height_A": -2.3, "nearest_neighbours_A": {"Te": [2.62], "Mo": [2.88, 2.89, 2.9]}}, {"hop": "climbed", "top_eV": 3.45, "images_height_A": [-2.3, -2.75, -3.83, -4.73, -4.9, -4.56, -4.13, -4.27, -3.66], "images_eV": [3.18, 3.45, 3.29, 3.36, 3.3, 3.23, 2.52, 2.39, 2.34], "images_cell_moment_muB": [0.0, 0.0, 0.0, 0.0, 0.0, 0.0, 2.0, 0.0, 2.0], "its_dips_relaxed": [{"minimum_eV": 3.28, "height_A": -3.63, "nearest_neighbours_A": {"Te": [2.67]}}]}, {"minimum_eV": 2.34, "height_A": -3.66, "nearest_neighbours_A": {"Te": [2.94, 2.96, 2.96]}}, {"hop": "climbed", "top_eV": 2.4, "images_height_A": [-3.66, -3.99, -3.99, -4.18, -4.22], "images_eV": [2.34, 2.43, 2.43, 2.33, 2.31], "images_cell_moment_muB": [2.0, 2.0, 2.0, 0.0, 0.0]}, {"minimum_eV": 2.31, "height_A": -4.22, "nearest_neighbours_A": {"Te": [2.99, 3.05]}}], "crosses_this_far_from_the_axis_A": 1.0, "higher_paths_tops_eV": [4.96, 5.06]}, "structures": {"about": "Cartesian positions in Å, from r²SCAN+rVV10, of the guest and of 24 of the sheet's atoms about its way.", "cell": [[15.928, 3.065, 0.0], [-10.619, 12.261, 0.0], [0.0, 0.0, 18.0]], "empty": ["Mo -1.62 0.94 -0.09", "Te 0.00 0.00 -2.02", "Mo -3.53 4.06 0.01", "Te -1.71 2.95 1.76", "Te -1.78 3.03 -1.82", "Mo 3.49 -2.02 -0.03", "Mo 1.62 0.93 -0.09", "Te 3.41 0.00 1.76", "Te 3.51 0.03 -1.82", "Mo 0.00 4.03 -0.03", "Te 1.71 2.94 1.76", "Te 1.78 3.02 -1.81", "Mo 5.28 1.02 0.01", "Mo 3.53 4.06 0.02", "Mo -3.49 -2.02 -0.03", "Te -1.70 -2.95 1.76", "Te -1.73 -3.06 -1.82", "Mo -5.28 1.03 0.02", "Te -3.40 0.01 1.76", "Te -3.51 0.03 -1.81", "Mo 1.75 -5.08 0.02", "Mo -0.01 -1.87 -0.09", "Te 1.69 -2.94 1.76", "Te 1.72 -3.06 -1.81"], "landing_from_above": ["Pb 0.00 0.00 2.26", "Mo -1.71 0.99 -0.06", "Te 0.00 0.00 -1.89", "Mo -3.52 4.08 0.01", "Te -1.74 3.01 1.78", "Te -1.78 3.06 -1.82", "Mo 3.52 -2.03 -0.01", "Mo 1.71 0.99 -0.06", "Te 3.48 0.00 1.78", "Te 3.54 0.01 -1.82", "Mo 0.00 4.06 -0.01", "Te 1.74 3.01 1.78", "Te 1.78 3.06 -1.82", "Mo 5.29 1.01 0.01", "Mo 3.53 4.07 0.01", "Mo -3.52 -2.03 -0.01", "Te -1.74 -3.01 1.78", "Te -1.76 -3.07 -1.82", "Mo -5.29 1.02 0.01", "Te -3.47 0.00 1.78", "Te -3.54 0.01 -1.82", "Mo 1.76 -5.09 0.01", "Mo 0.00 -1.98 -0.06", "Te 1.74 -3.01 1.78", "Te 1.76 -3.07 -1.81"], "landing_from_below": ["Pb 1.11 1.63 -4.28", "Mo -1.74 1.02 -0.13", "Te -0.05 0.03 -1.97", "Mo -3.54 4.08 0.01", "Te -1.75 2.97 1.77", "Te -1.81 3.10 -1.85", "Mo 3.52 -2.03 -0.03", "Mo 1.74 0.82 -0.10", "Te 3.44 -0.04 1.81", "Te 3.56 -0.01 -1.86", "Mo -0.07 4.09 -0.02", "Te 1.71 2.92 1.69", "Te 1.76 3.03 -1.72", "Mo 5.27 1.01 0.01", "Mo 3.58 4.08 0.01", "Mo -3.50 -2.02 -0.03", "Te -1.67 -2.94 1.74", "Te -1.73 -3.06 -1.81", "Mo -5.30 1.02 0.01", "Te -3.42 0.01 1.75", "Te -3.57 0.02 -1.84", "Mo 1.76 -5.09 0.02", "Mo 0.06 -1.90 -0.11", "Te 1.72 -2.96 1.77", "Te 1.77 -3.08 -1.83"], "top_of_the_path": ["Pb 0.46 0.27 -1.88", "Mo -1.80 0.50 0.02", "Te 0.19 0.11 -4.52", "Mo -3.49 4.00 0.08", "Te -1.63 2.74 1.72", "Te -1.74 2.83 -1.69", "Mo 3.56 -1.98 0.01", "Mo 2.56 1.52 -0.29", "Te 3.53 0.02 1.80", "Te 3.78 -0.16 -1.99", "Mo 0.09 4.02 -0.01", "Te 1.78 3.04 1.82", "Te 1.77 3.38 -2.04", "Mo 5.43 0.81 0.04", "Mo 3.41 4.28 0.03", "Mo -3.58 -2.06 0.04", "Te -1.84 -2.98 1.94", "Te -1.85 -3.01 -1.83", "Mo -5.29 0.96 0.06", "Te -3.54 -0.08 1.92", "Te -3.58 -0.09 -1.83", "Mo 1.74 -5.02 0.09", "Mo -0.47 -1.78 0.03", "Te 1.57 -2.78 1.73", "Te 1.59 -2.91 -1.67"]}, "run_times": ["relaxation with r²SCAN+rVV10 in our DFT code (3 atoms): 9 s on 8 vCPUs (AMD EPYC).", "starting structures, relaxed by the learned potential PET-MAD-S 1.6 (62 atoms): 33 s on 4 vCPUs (AMD EPYC).", "r²SCAN+rVV10 relaxations in our DFT code, with searches for lower electronic states, 27 runs (62 to 63 atoms): 121 to 1,133 s each on 16 vCPUs (AMD EPYC, AMD EPYC 9755, Intel Xeon).", "a search for resting places and paths, by the learned potential PET-MAD-S 1.6 (63 atoms): 1,044 s on 8 vCPUs (AMD EPYC).", "r²SCAN+rVV10 climbing elastic band in our DFT code, with a search for lower electronic states at its top, 5 runs (63 atoms): 3,089 to 6,460 s each on 16 vCPUs (AMD EPYC, Intel Xeon).", "single points in our DFT code, with searches for lower electronic states, by r²SCAN+rVV10, rev-vdW-DF2, RPBE, 5 runs (1 to 63 atoms): 247 to 4,550 s each on 16 vCPUs (AMD EPYC, AMD EPYC 9755, Intel Xeon).", "HSE06+rVV10 single point in our DFT code, started from r²SCAN+rVV10's, with searches for lower electronic states, 3 runs (63 atoms): 53 to 107 s each on one H100.", "single points in our DFT code, with searches for lower electronic states, by r²SCAN+rVV10 (62 atoms): 2,166 s on 16 vCPUs (Intel Xeon).", "HSE06+rVV10 single point in our DFT code, started from r²SCAN+rVV10's, with searches for lower electronic states, 2 runs (1 to 62 atoms): 20 to 49 s each on one H200.", "r²SCAN+rVV10 relaxation of the solid metal in our DFT code (1 atoms): 16 s on 8 vCPUs (AMD EPYC)."]}